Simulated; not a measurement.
{"formula": "ScMg3", "space_group": "P4/mmm", "property": "magnetic moments under pressure", "method": {"name": "r²SCAN, from cells of slightly less and more volume with the shape and atoms relaxed, at 0 K", "program": "dft", "known_error": "In our tests of r²SCAN on three strongly magnetic metals, the net moment's fall with pressure was within 12% of the measured one in two of them, but three times too small in YFe₂, and in 29 crystals whose d ln m/d ln V was 1 or more, another meta-GGA found no magnetic order in half, and typically differed by a factor of two in the rest."}, "caution": "The crystal's structure or ground state is in some doubt; see the notes after the results.", "values": {"log_moment_slope_with_log_volume": 1.43, "hydrostatic_bulk_modulus_GPa": 43.5}, "structure": {"cell": {"a": 3.259, "c": 8.666}, "sites": [["Sc", "1a", 0, 0, 0], ["Mg", "1b", 0, 0, 0.5], ["Mg", "2h", 0.5, 0.5, 0.2562]], "relaxed_in": "r²SCAN", "starting_structure": "a calculated one from the Alexandria database"}, "ground_state": {"method": "r²SCAN", "program": "dft", "energy_above_hull_meV_per_atom": 7, "magnetic_order": "ferromagnetic", "kind_of_order_is_decided_in_this_method": false}, "notes_on_the_results": {"notes": ["With 2% less and more volume (steps of 0.02 in ln V), and the shape and atoms relaxed, in the same magnetic order, the pressure changes by +0.90 and −0.84 GPa, which is a bulk modulus of 43.5 GPa. Each 1% of volume changes a by 0.30% and c by 0.40%.", "The integral of the spin density's size, which is 0.16 μB per atom, changes by −2.88% when squeezed and by +2.85% when stretched, so d ln m/d ln V is 1.43. The net moment changes by −0.018 and +0.017 μB per formula unit.", "The remaining notes are on the crystal's structure and ground state.", "The crystal lies 7 meV per atom above another structure of this formula, one from the Materials Project in space group P6_3/mmc.", "The magnetic order is undecided, since the lowest states are too close to rank with confidence. DFT often gives a metal weak moments that the real one lacks, so this one's may not be real."]}, "run_times": {"this_property": ["r²SCAN relaxation in a fixed cell, 5 runs (4 atoms, 2,250 k-points, spin-polarised): from 7 s to 18 s (both of those: 3 steps) on 16 vCPUs, summing to 63 s."]}}